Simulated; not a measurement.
{"formula": "Mg7Ga2Al2", "space_group": "C2/m", "property": "orbital make-up of the electronic states", "method": {"name": "r²SCAN, with Löwdin's projections of the states", "program": "our DFT code", "known_error": "In our tests on 61 crystals, our DFT code and VASP agreed within 0.05 eV on a centre and 1 point on a share nine times in ten, but another choice of orbitals often changes a share by 10 to 60% of itself, and typically moves a centre by 0.1 eV, or by 0.3 for an early metal's d and 0.7 for a metal's p."}, "notes": ["Our DFT code projects the states on free atoms' orbitals, made orthogonal by Löwdin's method, and our own script averages over energy, so counts and shares are approximate.", "A shell's centre is the mean energy of the middle 80% of its filled states, over all its element's atoms, and its marks are the means around their 10% and 90% points. Its count includes its share of the bonds, so a formally empty shell has one too.", "Energies are from the Fermi level, and states are counted down to −17 eV. A shell may have gaps between its marks, so its centre is a mean and needn't be a level. Weight in a distant band can pull a mark far out, and the centre too.", "Densities of states are of both spins, and are converged to about 5%, except beside narrow peaks and in dips. Those at the Fermi level are averaged over about 0.1 eV, so beside a steep edge they take in its tail."], "caution": "Some of these results are doubtful; see the notes after them.", "structure": {"cell": {"a": 7.237, "b": 8.329, "c": 7.774, "beta": 108.35}, "sites": [["Mg", "2a", 0, 0, 0], ["Mg", "4i", 0.1401, 0, 0.4075], ["Mg", "8j", 0.2121, 0.315, 0.1812], ["Ga", "4i", 0.3921, 0, 0.192], ["Al", "4h", 0, 0.3133, 0.5]], "relaxed_in": "r²SCAN", "starting_structure": "a calculated one from the Alexandria database"}, "values": {"filled_shells": {"Ga 4s": {"electrons_per_atom": 1.5, "centre_eV": -6.26, "lower_mark_eV": -9.0, "upper_mark_eV": -1.4}, "Ga 4p": {"electrons_per_atom": 3.2, "centre_eV": -3.16, "lower_mark_eV": -5.9, "upper_mark_eV": -0.9}, "Al 3p": {"electrons_per_atom": 2.8, "centre_eV": -3.17, "lower_mark_eV": -7.2, "upper_mark_eV": -0.6}}, "states_at_the_fermi_level_per_eV_per_atom": 0.36, "mean_states_per_eV_per_atom_in_ranges_from_the_fermi_level": {"−1.5 to 0 eV": 0.35, "−0.3 to 0 eV": 0.33, "0 to 0.3 eV": 0.39, "0 to 1.5 eV": 0.4}, "shares_at_the_fermi_level_percent": {"Al 3p": 24, "Ga 4p": 17, "Ga 4s": 5, "the rest": 53}, "states_at_the_fermi_level_per_eV_per_atom_of_its_element": {"Ga 4s": 0.11, "Ga 4p": 0.34, "Al 3p": 0.46}}, "ground_state": {"method": "r²SCAN", "program": "our DFT code", "energy_above_hull_meV_per_atom": 72, "magnetic_order": "none"}, "notes_on_the_results": {"notes": ["Within 1.5 eV of the Fermi level the density of states, per eV and atom and averaged over about 0.1 eV, is highest (0.44) at +1.30 eV. Within 1.5 eV of the Fermi level it is lowest (0.32) at −1.00 eV.", "The rest of the states lies in shells that aren't named, such as most elements' outer s, or in no orbital, as between the atoms. At the Fermi level it is so large that the named shells are a poor description. Most metals' empty p shells aren't projected on, so their neighbours' counts and shares take in part of that weight."]}, "run_times": {"this_property": ["Our DFT code, r²SCAN single point with density of states (11 atoms, 245 k-points, 1,521-point k-mesh for the density of states): 31 s on 16 vCPUs (AMD EPYC)."]}}